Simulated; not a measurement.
{"formula": "Sr3MgRu2O9", "space_group": "P-3m1", "property": "Mössbauer parameters", "of": {"nucleus": "99Ru"}, "method": {"name": "r²SCAN", "program": "dft", "known_error": "In our tests its isomer shifts missed 11 measured ones by 0.06 mm/s on average, of a range of 1.9."}, "notes": ["The parameters are for atoms at rest. Velocities are for the γ ray of 89.4 keV. The coupling is eQVzz, for the excited level's tabulated quadrupole moment Q of +231 mb (Stone, IAEA, INDC(NDS)-0833, 2021).", "The hyperfine field rests on the calculated magnetic order, leaves out its orbital and dipolar parts, which can be as large, and isn't given as a value. In our tests on two oxides, with parallel spins, it was 0.9 and 2.9 times the measured one.", "The isomer shift is against Ru metal, from the density at the nucleus by a straight line that is fitted to the measured shifts of 11 sites. Four of those are complex ions, which we calculated in salts of our own choice. We haven't compared this nucleus's calculated couplings with measured ones.", "The gradients are those of the magnetic state, whose order, uneven filling of the orbitals or slight distortion can give a site a gradient or an asymmetry that the structure's symmetry forbids.", "The gradient at Ru depends on how its open d shell is filled, which spin–orbit coupling, left out here, can change. In our tests on four salts of Fe with nearly degenerate d orbitals, the splittings were mostly 1.6 to 3 times too large.", "The remaining notes are on the crystal's structure and ground state.", "r²SCAN can choose the wrong magnetic order, or give one to a crystal that really has none."], "caution": "The crystal's structure or ground state is in some doubt; see the notes after the results.", "structure": {"cell": {"a": 5.562, "c": 6.815}, "sites": [["Sr", "1a", 0, 0, 0], ["Sr", "2d", "1/3", "2/3", 0.3371], ["Mg", "1b", 0, 0, 0.5], ["Ru", "2d", "1/3", "2/3", 0.8288], ["O", "3e", 0.5, 0, 0], ["O", "6i", 0.1713, 0.8287, 0.6727]], "relaxed_in": "r²SCAN", "starting_structure": "a calculated one from the Alexandria database"}, "values": {"sites": {"Ru": {"isomer_shift_mm_per_s": 0.09, "quadrupole_coupling_mm_per_s": -0.04, "Vzz_1e21_V_per_m2": -0.54, "asymmetry": 0, "Vzz_axis": "along c", "contact_hyperfine_field_T": null}}}, "ground_state": {"method": "r²SCAN", "program": "dft", "energy_above_hull_meV_per_atom": 0, "magnetic_order": "antiferromagnetic"}, "notes_on_the_results": {"notes": ["At Ru the calculation gives a contact hyperfine field of size 45.1 T.", "By Löwdin's projections, Ru's d orbitals hold 5.99 electrons, and dxy + dx²−y² − (dxz + dyz)/2 − dz² is 0.00, with z along the axis of Vzz. These counts move charge from anions to cations, so they compare only between sites with like neighbours, and to about 0.03 electron. A positive imbalance makes Vzz more positive, but uneven p orbitals, which aren't counted, often outweigh it.", "The remaining notes are on the crystal's structure and ground state.", "Without a U, the gap in r²SCAN of a compound with moments on an open d shell can be several times too narrow.", "The ground state leaves out spin–orbit coupling, which is strong on Ru, and can change or remove the moments, and with them the order and any gap."]}, "run_times": {"this_property": ["r²SCAN single point with electric field gradients (15 atoms, 288 k-points, spin-polarised): 12 s on 16 vCPUs (AMD EPYC).", "r²SCAN single point (15 atoms, 288 k-points, spin-polarised): 20 s on 16 vCPUs (AMD EPYC).", "Together these used 8.5 vCPU-minutes."]}}